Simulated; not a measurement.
{"stack_from_the_bottom_up": "Al(111) | about 7.5 C atoms per nm² | Al(111)", "subject": "The electrical resistance and the adhesion of a join that holds foreign atoms, such as an etch, a precursor or the air leaves, as at the floor of a via in a chip's wiring.", "series": ["Conductors on both sides of about 7.5 C atoms per nm² (what changes is the conductor)", "About 7.5 foreign atoms per nm² between two crystals of Al(111) (what changes is their element)"], "method": {"structure": "Plane-wave PAW r²SCAN in our DFT code, at 0 K, with a smooth cutoff centred on 450 eV and no spin–orbit coupling. The slab has 95 atoms and 62 Å², with vacuum beyond it and a dipole correction. Its crystals share one plane lattice, at which each bulk was relaxed along the normal. Each lead's outer planes keep that bulk's spacing, and the upper ones move as one block. The rest was relaxed with 12 k-points in the plane and 0.2 eV of Gaussian smearing, without spin.", "search": "The learned potentials PET-MAD-XS and PET-MAD proposed forms, in 810 relaxations and short anneals. Those varied each crystal's translation and twin, the foreign atoms' places, and the number of each lead's atoms at its face (by whole formula units), which come from or go to its bulk. 4 of 4 independent searches ended within 0.01 J/m² of PET-MAD's lowest. r²SCAN relaxed 13 forms, and the lowest that kept both leads' crystals whole is given. The faces, their orientation and the repeat were chosen, and the foreign atoms were kept at the join and from forming a gas's molecules, so their loss wasn't tried.", "resistance": "Landauer transmission at zero bias between two semi-infinite perfect crystals, from plane-wave PAW DFT in our DFT code, in r²SCAN, PBEsol and LAK (the meta-GGA of Lebeda, Aschebrock and Kümmel), all on one structure. The junction's potential comes from a slab of 185 atoms, with about 15 Å or more of each crystal, k-points that span 38 Å or more, a Gaussian smearing of 0.1 eV and no search for lower electronic states. Each crystal's potential comes from a bulk run of its own. The plane waves fade out smoothly around 390 eV in r²SCAN, 390 eV in PBEsol and 570 eV in LAK. The conductance per area, G, is averaged over the electrons' energies at 300 K, with the atoms at rest, and is summed over 100 inequivalent k-points in r²SCAN, on a fixed mesh of 14×14. With G₁ and G₂ the perfect crystals' ballistic conductances, the specific resistance is 1/G − (1/G₁ + 1/G₂)/2, a formula that takes the arriving electrons' directions to be randomised. 1 fΩ m² is 10⁻¹⁵ Ω m².", "adhesion": "The work of separation is the least that was found for a cut at the join, with the foreign atoms free to take any place on either face, so a fast crack may need more. The leads' atoms only relax after each such move, though that can rebuild a face. None comes from or goes to the bulk on parting, so the faces keep any vacancies of the join. The potentials relaxed 823 partings, and r²SCAN their best 4. Those came from two independent searches, whose works differed by 0.09 J/m² (4.5%). They tried other places for the foreign atoms only in cuts that ran among them or within about a plane of the nearest, though then from any depth, and only relaxed the other cuts. Each half keeps the stack's plane lattice, and was shaken and relaxed by r²SCAN, with no other search for reconstructions. The energies are single points with 28 k-points and 0.15 eV of smearing, extrapolated to none, each with a search for lower electronic states, which tries other magnetic orders in r²SCAN only. PBEsol and RPBE use r²SCAN's structures, scaled evenly to their own mean volume of the two leads."}, "checks_and_errors": {"resistance": "This method missed its lab check. On sharp joins of 27 pairs of elemental metals, the main method differed from the resistances measured in cold, mostly sputtered multilayers by a factor of 1.8 on average, with 16 too high, and several off by over threefold. A magnet counted by a quarter of the sum of its two spins' resistances. Without the 4 pairs that mix most in those samples the mean factor was 1.6. Where two pairs' measurements differ by over 75%, it ordered them rightly 83% of the time. Through a layer of h-BN it was many orders of magnitude under the one measurement, whose transferred sheet may not have been in clean contact. We found no usable measurement for a conducting liner, a residue or a compound's join. As a second code, SIESTA with TBtrans repeated 88 of our smaller junctions in PBEsol, on the same structures and by the same formula. Of those, 53 had a liner or residue, and 81 were drawn at random. It gave no result on 2 more. It hadn't finished 2 more. Our DFT code's whole resistance differed from SIESTA's by a median 1.9%, and by at most 17%.", "adhesion": "Works of adhesion missed our lab check, on 12 similar pairs, nearly all with Cu. Clean cells at 0 K differed from the measurements, most of which were made hot, by 99% of their size on average (10 too high).", "our_tests_of_these_stacks": "In 12 stacks, longer leads with refined k-points moved the resistance by under 4%, but by 9% through graphene. In eight, denser k-points moved the work by under 1%. The structure is far less sure. Nearly tied forms have differed twofold in resistance. In ten such joins a repeat of 1.6 to 2 times the area, with nearly the same amount, changed the resistance by a median 11% and by up to 33%. It changed the work by a median 11% and by up to 43%, except that the weakest join's doubled. Those changes include any misses of the searches. In 12 drawn at random, a search of twice the effort from another seed ended over 0.01 J/m² lower twice and higher twice, by up to 0.09 J/m² (about 4% of a typical work). ", "limits": "A join with foreign atoms is in the lowest form that was found with the conductors' faces free to rearrange, and not as a process would leave it. Leads of one conductor are aligned or twinned, so their clean join has no ordinary grain boundary and little or no resistance, whereas two conductors' has its own. The repeat is too small for wide islands. Semilocal functionals can make an oxide or a halide conduct too well."}, "layers_in_r²SCAN": {"lower Al": {"crystal": "fcc", "surface_cells": 9, "principal_strains_in_the_plane_percent": [0.0, 0.0], "strain_along_the_normal_percent": 0.0}, "C": {"atoms": {"C": 5}, "atoms_per_nm2": 8.0, "range_of_their_heights_A": 0.06}, "upper Al": {"crystal": "fcc", "surface_cells": 9, "principal_strains_in_the_plane_percent": [0.0, 0.0], "strain_along_the_normal_percent": 0.0, "least_angle_between_its_closest_rows_and_those_of_the_crystal_below_deg": 0, "orientation": "the lower lead's"}, "the_conductor's_atoms_at_the_join_beyond_two_perfect_faces": 0}, "resistance": {"by_method": {"r²SCAN": {"specific_resistance_fOhm_m2": 0.605, "conductance_per_fOhm_m2": 0.7581, "perfect_crystal's_ballistic_conductance_per_fOhm_m2": 1.4, "percent_of_channels_reflected": 45.9, "change_in_the_resistance_on_every_other_k_point_percent": -1.6}, "PBEsol": {"specific_resistance_fOhm_m2": 0.553, "conductance_per_fOhm_m2": 0.8124, "perfect_crystal's_ballistic_conductance_per_fOhm_m2": 1.48, "percent_of_channels_reflected": 44.9, "change_in_the_resistance_on_every_other_k_point_percent": -2.1}, "LAK": {"specific_resistance_fOhm_m2": 0.621, "conductance_per_fOhm_m2": 0.741, "perfect_crystal's_ballistic_conductance_per_fOhm_m2": 1.37, "percent_of_channels_reflected": 46.0, "change_in_the_resistance_on_every_other_k_point_percent": 0.3}}, "range_across_methods_as_percent_of_their_mean": 11.5, "what_it_adds_to_a_via_of_10_by_10_nm_in_r²SCAN_ohm": 6.05}, "adhesion": {"the weakest cut": {"work_of_separation_J_m2": {"r²SCAN": 2.09, "PBEsol": 2.36, "RPBE": 1.7}, "C_atoms_on_each_half": {"lower": 0, "upper": 5}, "outer_layers_of_each_relaxed_half_ending_at_its_face": {"lower": "9 Al / 8 Al", "upper": "9 Al (over 0.7 Å) / 7 Al + 2 C (over 0.6 Å) / 3 C + 2 Al / 1 Al"}, "work_functions_of_the_parted_faces_in_r²SCAN_eV": {"lower half": 4.16, "upper half": 3.73}}}, "other_low_forms": [{"r²SCAN_energy_over_the_given_form_J_m2": 0.003, "r²SCAN_specific_resistance_fOhm_m2": 0.603}, {"r²SCAN_energy_over_the_given_form_J_m2": 0.064, "r²SCAN_specific_resistance_fOhm_m2": 0.575}], "with_copper_for_comparison": {"Cu(111) | about 7.5 C atoms per nm² | Cu(111)": {"specific_resistance_fOhm_m2": {"r²SCAN": 0.567, "PBEsol": 0.557, "LAK": 0.581}, "work_of_separation_J_m2": {"r²SCAN": 2.4, "PBEsol": 2.69, "RPBE": 1.56}}}, "bonds_and_charges_in_r²SCAN": {"C": {"its_atoms": {"C": {"atoms": 5}}, "their_neighbours": {"C-C": {"shortest_A": 2.78}, "C-Al": {"shortest_A": 1.99, "within_2.36_A": {"for_each_atom": 6.0, "mean_A": 2.03}}}, "the_leads'_atoms_that_it_touches_beyond_that_range": {"Al": {"atoms": 17}}}, "the leads' deeper relaxed planes": {"lower Al": {"Al": {"atoms": 18}}, "upper Al": {"Al": {"atoms": 18}}}}, "notes": ["From the bottom up, the repeat's layers of atoms around the C are 9 Al / 9 Al / 5 C / 9 Al / 9 Al, with 2.3, 1.2, 1.2 and 2.3 Å between their mean heights. The plane there that the fewest bonds between the leads' atoms cross has 86% as many as in the lower crystal, counting a bond as fading from 2.91 to 3.25 Å.", "On parting, 11 Al of the leads moved by over 1 Å (up to 3.2), and the work includes whatever that rebuilding gains."], "structure": {"about": "The relaxed slab. Its first 18 atoms and its next 18 are perfect crystal, which the lower and the upper lead continue.", "cell_A": [[8.4739, 0.0, 0.0], [-4.237, 7.3386, 0.0], [0.0, 0.0, 35.0]], "atoms_A": [["Al", 2.825, 3.262, 8.806], ["Al", 1.412, 5.708, 8.806], ["Al", 4.237, 0.815, 8.806], ["Al", 5.649, 3.262, 8.806], ["Al", 4.237, 5.708, 8.806], ["Al", 7.062, 0.815, 8.806], ["Al", 0.0, 3.262, 8.806], ["Al", -1.412, 5.708, 8.806], ["Al", 1.412, 0.815, 8.806], ["Al", 1.412, 4.077, 6.5], ["Al", 0.0, 6.523, 6.5], ["Al", 2.825, 1.631, 6.5], ["Al", 4.237, 4.077, 6.5], ["Al", 2.825, 6.523, 6.5], ["Al", 5.649, 1.631, 6.5], ["Al", -1.412, 4.077, 6.5], ["Al", -2.825, 6.523, 6.5], ["Al", 0.0, 1.631, 6.5], ["Al", 4.224, 4.067, 25.138], ["Al", 2.812, 6.514, 25.138], ["Al", 5.637, 1.621, 25.138], ["Al", -1.425, 4.067, 25.138], ["Al", -2.837, 6.514, 25.138], ["Al", -0.013, 1.621, 25.138], ["Al", 1.4, 4.067, 25.138], ["Al", -0.013, 6.514, 25.138], ["Al", 2.812, 1.621, 25.138], ["Al", 5.637, 3.252, 27.444], ["Al", 4.224, 5.698, 27.444], ["Al", 7.049, 0.806, 27.444], ["Al", -0.013, 3.252, 27.444], ["Al", -1.425, 5.698, 27.444], ["Al", 1.4, 0.806, 27.444], ["Al", 2.812, 3.252, 27.444], ["Al", 1.4, 5.698, 27.444], ["Al", 4.224, 0.806, 27.444], ["Al", 7.062, 0.806, 15.639], ["Al", 5.739, 3.199, 15.838], ["Al", 4.236, 5.699, 15.861], ["Al", 1.379, 0.825, 15.75], ["Al", 0.0, 3.253, 15.641], ["Al", -1.332, 5.712, 15.759], ["Al", 4.268, 0.728, 15.764], ["Al", 2.823, 3.251, 15.863], ["Al", 1.367, 5.726, 15.694], ["Al", 5.641, 1.636, 13.403], ["Al", 4.245, 4.068, 13.535], ["Al", 2.831, 6.508, 13.425], ["Al", 0.012, 1.625, 13.407], ["Al", -1.42, 4.082, 13.4], ["Al", -2.819, 6.51, 13.468], ["Al", 2.834, 1.632, 13.47], ["Al", 1.426, 4.075, 13.425], ["Al", -0.003, 6.523, 13.351], ["Al", 4.231, 2.461, 11.141], ["Al", 2.838, 4.891, 11.129], ["Al", 5.659, 0.008, 11.104], ["Al", -1.412, 2.453, 11.104], ["Al", 5.638, 4.898, 11.139], ["Al", 0.009, -0.005, 11.123], ["Al", 1.428, 2.451, 11.128], ["Al", 0.005, 4.89, 11.102], ["Al", 2.816, 0.012, 11.115], ["Al", -0.023, 6.526, 18.33], ["Al", 2.777, 1.615, 18.174], ["Al", 1.349, 4.079, 18.137], ["Al", 2.783, 6.559, 18.138], ["Al", 5.636, 1.585, 18.301], ["Al", 4.228, 4.07, 18.119], ["Al", -2.847, 6.553, 18.175], ["Al", -0.099, 1.675, 18.083], ["Al", -1.388, 4.096, 18.298], ["Al", 1.411, 5.691, 20.534], ["Al", 4.212, 0.813, 20.565], ["Al", 2.803, 3.258, 20.442], ["Al", 4.216, 5.703, 20.443], ["Al", 7.066, 0.802, 20.537], ["Al", 5.623, 3.26, 20.515], ["Al", -1.44, 5.701, 20.56], ["Al", 1.382, 0.816, 20.478], ["Al", -0.003, 3.237, 20.536], ["Al", 2.818, 4.871, 22.807], ["Al", 1.404, 7.324, 22.835], ["Al", 4.212, 2.444, 22.819], ["Al", 5.617, 4.877, 22.82], ["Al", 4.227, 7.317, 22.809], ["Al", 7.045, 2.432, 22.834], ["Al", -0.012, 4.873, 22.835], ["Al", -1.441, 7.331, 22.841], ["Al", 1.407, 2.43, 22.807], ["C", 1.341, 2.453, 16.938], ["C", 4.294, 2.32, 16.998], ["C", -2.695, 4.889, 16.996], ["C", 2.711, 4.947, 16.967], ["C", 8.424, 0.041, 16.935]]}, "run_times": ["r²SCAN relaxation of a bulk crystal, in our DFT code (1 atoms): 4 s on 8 vCPUs (AMD EPYC).", "r²SCAN relaxation of the bulk crystals on their common plane lattice, in our DFT code (1 atoms): 3 s on 16 vCPUs (AMD EPYC 9R45).", "search for the stack's forms with the learned potentials PET-MAD-XS and PET-MAD, 4 runs (95 atoms): 846 to 1,661 s each on 16 vCPUs (AMD EPYC).", "r²SCAN relaxation of the stack, in our DFT code, 13 runs (93 to 95 atoms): 30 to 187 s each on 16 vCPUs (AMD EPYC, AMD EPYC 9R45, Intel Xeon, Intel Xeon 6975P-C).", "r²SCAN single point of a strained bulk crystal, in our DFT code (1 atoms): 6 s on 16 vCPUs (Intel Xeon 6975P-C).", "r²SCAN single point, in our DFT code, 5 runs (44 to 95 atoms): 80 to 260 s each on 16 vCPUs (AMD EPYC, Intel Xeon 6975P-C).", "search for the weakest cut with the learned potentials PET-MAD-XS and PET-MAD, 2 runs (95 atoms): 225 to 275 s each on 16 vCPUs (Intel Xeon).", "r²SCAN relaxation of one of the parted halves, in our DFT code, 8 runs (36 to 59 atoms): 11 to 67 s each on 16 vCPUs (AMD EPYC, Intel Xeon, Intel Xeon 6975P-C, Intel Xeon Platinum 8488C).", "PBEsol relaxation of a bulk crystal, in our DFT code (1 atoms): 4 s on 8 vCPUs (AMD EPYC).", "PBEsol single point, in our DFT code, 3 runs (44 to 95 atoms): 78 to 177 s each on 16 vCPUs (Intel Xeon, Intel Xeon 6975P-C).", "RPBE relaxation of a bulk crystal, in our DFT code (1 atoms): 5 s on 8 vCPUs (AMD EPYC).", "RPBE single point, in our DFT code, 3 runs (44 to 95 atoms): 69 to 380 s each on 16 vCPUs (AMD EPYC, Intel Xeon).", "r²SCAN transmission in our DFT code, 3 runs (185 atoms): 36 to 42 s each on one H100.", "PBEsol transmission in our DFT code (185 atoms): 38 s on one H100.", "LAK transmission in our DFT code (185 atoms): 65 s on one H100."]}